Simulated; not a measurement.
{"material": "Hf0.5Zr0.5O2 with La on 12.5% of the cation sites and Nb on 12.5% of the cation sites, stress-free", "series": ["Hf0.5Zr0.5O2 with 4 X on cation sites and 4 Nb on cation sites, in a cell of 32 formula units, stress-free: the element X changes", "Hf0.5Zr0.5O2 with n La on cation sites and n Nb on cation sites, in a cell of 32 formula units, stress-free: the number n changes", "Fluorite oxides with 4 La on cation sites and 4 Nb on cation sites, in a cell of 32 formula units, stress-free: the host changes"], "method": "Plane-wave PAW DFT in our DFT code, with static nuclei, in a neutral periodic cell of 32 formula units, Hf12Zr12La4Nb4O64. Structures were searched with the learned potential PET-MAD, which also proposed the steps, and relaxed on r²SCAN+rVV10's forces at the k-point (¼, ¼, ¼). Values in r²SCAN, PBEsol and LDA are each relaxed again in that functional, on its own lattice, and HSE06's are single points on the r²SCAN+rVV10 structures. Energies, gaps and charges are taken on four k-points that include Γ, after a search for lower electronic states, which also tries spin in the main method, and in the others if the gap is narrow. A gap is between the last filled and the first empty level there, a defect's included. The smooth cutoff is centred at 570 eV, or 510 eV in HSE06. The cell's edges are free and its angles held, but for the monoclinic phase's own. The polar phase's long axis is a, its polar and spacer layers alternate along b, and its polar axis is c. Space groups are those of the pure oxides. Each phase was tested for a plateau by relaxing its atoms further, towards 0.001 eV/Å, and then its cell if they moved, and any fall of over 0.5 meV per formula unit was kept. The cations are in one fixed quasi-random arrangement. Coordinations are Hoppe's effective ones, with their weighted bond lengths. The search for the tetragonal phase leans against forms in which Hf and Zr lose their eighth bond, and of two searches for a sevenfold phase, one that keeps it whole is preferred to one that half collapses. Two cells' levels are lined up by the mean electrostatic potential at their O atoms. There is no vibrational, surface or interface energy.", "known_errors": ["The checks against measurements give mean differences, for r²SCAN+rVV10 unless another method is named. Our marks were set beforehand. A value's is in brackets, and changes between compositions or stresses have to be within 50% of their size, with 80% going the right way.", "The polar phase's lattice constants, against measured ones of HfO2 with Ce, Y or Zr and of ZrO2: 0.6% off on 16 values (mark 1%). This met our marks.", "The HSE06 gap, against a film of Hf0.5Zr0.5O2: 6% too high on 1 value (mark 10%). This met our marks.", "The tetragonal phase's energy over the monoclinic's at 0 K, against the heats of that change in hot HfO2 and ZrO2: 28% too high on 2 values (mark 30%); the change is 98% off. This missed our marks.", "Whether the dopants with which one lab found a high remanent polarisation (Y, La, Sr, Ba, Nd, Sm and Er) favour polar over monoclinic HfO2, at 6.25%, more than those with a low one (Al, Ga, In, Mg, Co and Ni): 42 of 42 pairs go the right way. This met our marks. The order within either group wasn't tested.", "Which way HfO2's phases move with more Y, Sr, Ba, Mg or Ce, against experiment: 5 of 6 go the right way. This met our marks. The wrong one is Mg's.", "Other dopants weren't checked, nor the effects of vacancies or strain.", "VASP's r²SCAN+rVV10 differs by 6% on 23 energies (of 36 meV per formula unit on average).", "In undoped crystals, on 33 energies (of 47 meV per formula unit on average), the differences from the RPA are 6% for r²SCAN+rVV10, 33% for r²SCAN, 13% for PBEsol, 35% for LDA and 50% for HSE06.", "A doped cell's stress-free phases are searched twice, the second time harder. So a lower form may remain.", "Another quasi-random arrangement of the dopants changed 84 energies between phases by 24% on average, and 28 meV per formula unit at most."], "doubts": ["Some of these results are doubtful; see the notes after them."], "energy_over_the_polar_phase_meV_per_formula_unit": {"monoclinic (P2₁/c)": {"r²SCAN+rVV10": 10.0, "PBEsol": -10.8, "LDA": 1.6, "HSE06": -21.0, "methods_agree_on_the_sign": "no among these, but the polar phase isn't kept in r²SCAN"}, "antipolar orthorhombic (Pbca)": {"r²SCAN+rVV10": -4.5, "PBEsol": -2.1, "LDA": -5.4, "HSE06": 5.6, "methods_agree_on_the_sign": "no among these, but the polar phase isn't kept in r²SCAN"}, "tetragonal (P4₂/nmc)": {"r²SCAN+rVV10": -39.3, "PBEsol": -35.8, "LDA": -41.0, "HSE06": -41.8, "methods_agree_on_the_sign": "yes among these, but the polar phase isn't kept in r²SCAN"}}, "lowest_of_these": {"r²SCAN+rVV10": "tetragonal", "PBEsol": "tetragonal", "LDA": "tetragonal", "HSE06": "tetragonal"}, "r²SCAN+rVV10_over_the_polar_phase_in_two_other_quasi_random_arrangements_searched_once_meV_per_formula_unit": [{"monoclinic": -17.1, "antipolar": -11.3, "tetragonal": -8.5}, "no polar phase was found"], "changes": {"from": "Hf0.5Zr0.5O2, stress-free", "the monoclinic (P2₁/c) phase's energy over the polar phase's, in meV per formula unit": {"r²SCAN+rVV10": 48.9, "PBEsol": 45.6, "LDA": 45.8, "HSE06": 44.6, "methods_agree_on_the_sign": "yes among these, but the polar phase isn't kept in r²SCAN"}, "the antipolar orthorhombic (Pbca) phase's energy over the polar phase's, in meV per formula unit": {"r²SCAN+rVV10": 12.3, "PBEsol": 11.9, "LDA": 10.5, "HSE06": 16.1, "methods_agree_on_the_sign": "yes among these, but the polar phase isn't kept in r²SCAN"}, "the tetragonal (P4₂/nmc) phase's energy over the polar phase's, in meV per formula unit": {"r²SCAN+rVV10": -93.2, "PBEsol": -86.3, "LDA": -80.2, "HSE06": -96.0, "methods_agree_on_the_sign": "yes among these, but the polar phase isn't kept in r²SCAN"}, "the polar phase's gap, in eV": {"r²SCAN+rVV10": -1.15, "PBEsol": -1.01, "LDA": -1.06, "HSE06": -1.19, "methods_agree_on_the_sign": "yes among these, but the polar phase isn't kept in r²SCAN"}, "the polar phase's last filled and first empty levels, in eV": {"HSE06": [0.1, -1.09]}}, "phases": {"polar orthorhombic (Pca2₁)": {"search": "PET-MAD relaxed 27 starts, of which 0 kept this phase, and r²SCAN+rVV10 refined 2.", "r²SCAN+rVV10": {"a_b_c_A": [5.306, 5.111, 5.133], "volume_per_cation_site_A3": 34.8, "by_element": {"La": {"coordination": 6.8, "bond_A": 2.375, "bader_charge_e": 2.14}, "Hf": {"coordination": 6.6, "bond_A": 2.136, "bader_charge_e": 2.73}, "Zr": {"coordination": 6.6, "bond_A": 2.149, "bader_charge_e": 2.69}, "Nb": {"coordination": 5.9, "bond_A": 2.017, "bader_charge_e": 2.86}, "O": {"coordination": 3.1, "bond_A": 2.132, "bader_charge_e": -1.33}}, "mean_anion_shifts_from_fluorite_A": {"tetragonal_along_a": 0.361, "polar_along_c": 0.272, "antipolar_along_c": 0.265}, "rms_shift_from_the_pure_phase_A": 0.17}, "PBEsol": {"a_b_c_A": [5.294, 5.101, 5.128]}, "LDA": {"a_b_c_A": [5.233, 5.066, 5.079]}, "gap_eV": {"r²SCAN+rVV10": 3.43, "PBEsol": 3.02, "LDA": 2.99, "HSE06": 4.53}}, "monoclinic (P2₁/c)": {"search": "PET-MAD relaxed 51 starts, of which 51 kept this phase, and r²SCAN+rVV10 refined 2.", "r²SCAN+rVV10": {"a_b_c_A": [5.403, 5.184, 5.212], "angles_deg": [90.0, 90.0, 98.5], "volume_per_cation_site_A3": 36.09, "by_element": {"La": {"coordination": 6.5, "bond_A": 2.352, "bader_charge_e": 2.14}, "Hf": {"coordination": 6.5, "bond_A": 2.13, "bader_charge_e": 2.72}, "Zr": {"coordination": 6.5, "bond_A": 2.141, "bader_charge_e": 2.68}, "Nb": {"coordination": 5.8, "bond_A": 2.018, "bader_charge_e": 2.86}, "O": {"coordination": 3.2, "bond_A": 2.132, "bader_charge_e": -1.32}}}, "r²SCAN": {"a_b_c_A": [5.424, 5.201, 5.229], "angles_deg": [90.0, 90.0, 98.7]}, "PBEsol": {"a_b_c_A": [5.321, 5.166, 5.262], "angles_deg": [90.0, 90.0, 99.2]}, "LDA": {"a_b_c_A": [5.239, 5.115, 5.232], "angles_deg": [90.0, 90.0, 98.9]}, "gap_eV": {"r²SCAN+rVV10": 3.29, "r²SCAN": 3.32, "PBEsol": 2.75, "LDA": 2.69, "HSE06": 4.37}, "last_filled_and_first_empty_levels'_shifts_from_the_polar_phase_eV": {"HSE06": [0.05, -0.1]}}, "antipolar orthorhombic (Pbca)": {"search": "PET-MAD relaxed 51 starts, of which 51 kept this phase, and r²SCAN+rVV10 refined 2.", "r²SCAN+rVV10": {"a_b_c_A": [5.28, 5.079, 5.132], "volume_per_cation_site_A3": 34.41, "by_element": {"La": {"coordination": 6.8, "bond_A": 2.37, "bader_charge_e": 2.14}, "Hf": {"coordination": 6.7, "bond_A": 2.143, "bader_charge_e": 2.73}, "Zr": {"coordination": 6.7, "bond_A": 2.154, "bader_charge_e": 2.69}, "Nb": {"coordination": 6.4, "bond_A": 2.042, "bader_charge_e": 2.86}, "O": {"coordination": 3.2, "bond_A": 2.14, "bader_charge_e": -1.33}}}, "r²SCAN": {"a_b_c_A": [5.292, 5.093, 5.151]}, "PBEsol": {"a_b_c_A": [5.27, 5.072, 5.124]}, "LDA": {"a_b_c_A": [5.228, 5.035, 5.078]}, "gap_eV": {"r²SCAN+rVV10": 3.08, "r²SCAN": 3.11, "PBEsol": 2.7, "LDA": 2.67, "HSE06": 4.16}, "last_filled_and_first_empty_levels'_shifts_from_the_polar_phase_eV": {"HSE06": [0.13, -0.23]}}, "tetragonal (P4₂/nmc)": {"search": "PET-MAD relaxed 51 starts, of which 51 kept this phase, and r²SCAN+rVV10 refined 4.", "r²SCAN+rVV10": {"a_b_c_A": [5.155, 5.233, 5.148], "volume_per_cation_site_A3": 34.72, "by_element": {"La": {"coordination": 7.9, "bond_A": 2.426, "bader_charge_e": 2.16}, "Hf": {"coordination": 6.7, "bond_A": 2.148, "bader_charge_e": 2.74}, "Zr": {"coordination": 6.5, "bond_A": 2.15, "bader_charge_e": 2.69}, "Nb": {"coordination": 4.4, "bond_A": 1.922, "bader_charge_e": 2.83}, "O": {"coordination": 3.0, "bond_A": 2.127, "bader_charge_e": -1.33}}, "rms_shift_from_the_pure_phase_A": 0.24, "share_of_Hf_and_Zr_with_eight_bonds_of_those_that_vacancies_allow": 0.71}, "r²SCAN": {"a_b_c_A": [5.166, 5.262, 5.159]}, "PBEsol": {"a_b_c_A": [5.147, 5.213, 5.138]}, "LDA": {"a_b_c_A": [5.107, 5.153, 5.097]}, "gap_eV": {"r²SCAN+rVV10": 3.66, "r²SCAN": 3.69, "PBEsol": 3.24, "LDA": 3.2, "HSE06": 4.77}, "last_filled_and_first_empty_levels'_shifts_from_the_polar_phase_eV": {"HSE06": [-0.08, 0.17]}}, "non-polar orthorhombic (Pbcn)": {"search": "PET-MAD relaxed 51 starts, of which 47 kept this phase, and r²SCAN+rVV10 refined 3.", "not_found": "In r²SCAN+rVV10 it relaxed to a structure nearer to the tetragonal phase. It ended 0.30 Å rms from the pure tetragonal phase, with 0 atoms over 0.7 Å from its sites, and 25% of the way to the polar phase. That end lies at -2.4 meV per formula unit from the polar phase."}}, "r²SCAN+rVV10_structure_of_the_polar_phase": {"cell_A": [[10.612, 0.0, 0.0], [0.0, 10.222, 0.0], [0.0, 0.0, 10.266]], "fractional_positions": {"La": "0.0053 0.0025 0.0070; 0.4940 0.2485 0.2567; 0.5105 0.5012 0.5039; 0.7525 0.7505 0.9928", "Hf": "0.0194 0.0047 0.5008; 0.9877 0.2423 0.7519; 0.0198 0.5039 0.5011; 0.9860 0.7392 0.2559; 0.2657 0.2323 0.5054; 0.2644 0.7438 0.5025; 0.4801 0.2399 0.7465; 0.5118 0.5075 0.9946; 0.4887 0.7424 0.2497; 0.7391 0.0123 0.7428; 0.7616 0.2498 0.9982; 0.7705 0.2343 0.4959", "Zr": "0.9913 0.2455 0.2563; 0.0103 0.5061 0.0001; 0.9866 0.7385 0.7410; 0.2391 0.0081 0.2493; 0.2343 0.0093 0.7505; 0.2627 0.2396 0.9961; 0.2321 0.5077 0.7592; 0.2661 0.7438 0.0057; 0.5177 0.0207 0.9965; 0.5148 0.0037 0.4980; 0.7394 0.0083 0.2512; 0.7685 0.7378 0.4963", "Nb": "0.2313 0.5118 0.2486; 0.4760 0.7505 0.7550; 0.7368 0.5114 0.2418; 0.7361 0.5022 0.7484", "O": "0.1389 0.1561 0.1360; 0.1186 0.1393 0.3792; 0.1331 0.1411 0.6259; 0.1247 0.1544 0.8689; 0.0671 0.4189 0.1911; 0.1945 0.4054 0.4210; 0.0676 0.4058 0.6760; 0.1778 0.4101 0.9340; 0.1413 0.6384 0.1304; 0.1132 0.6383 0.3782; 0.1418 0.6369 0.6241; 0.1094 0.6390 0.8769; 0.0891 0.8929 0.1946; 0.1851 0.9059 0.4369; 0.0706 0.9073 0.6749; 0.1984 0.9043 0.9224; 0.3758 0.1039 0.1189; 0.3633 0.0869 0.3830; 0.3823 0.0968 0.6301; 0.3695 0.1089 0.8729; 0.3074 0.3660 0.1762; 0.4418 0.2974 0.4743; 0.3141 0.3422 0.6852; 0.4266 0.3455 0.9297; 0.3888 0.6059 0.1279; 0.3497 0.6113 0.3666; 0.3865 0.6223 0.6436; 0.3573 0.6117 0.8824; 0.3316 0.8435 0.1747; 0.4366 0.8308 0.4309; 0.3191 0.8419 0.6810; 0.4412 0.8398 0.9183; 0.6429 0.1334 0.1178; 0.6319 0.1285 0.3842; 0.6347 0.1381 0.6268; 0.6090 0.1677 0.8783; 0.5884 0.4143 0.1550; 0.6914 0.3909 0.3945; 0.5786 0.4032 0.7035; 0.6900 0.4228 0.9252; 0.6300 0.6353 0.1348; 0.6281 0.6458 0.3682; 0.6560 0.6328 0.6316; 0.5943 0.6357 0.8591; 0.5800 0.8986 0.1664; 0.6817 0.9003 0.4258; 0.5649 0.8909 0.6754; 0.6759 0.9381 0.9101; 0.8761 0.1336 0.1370; 0.8736 0.1022 0.3797; 0.8892 0.1131 0.6239; 0.8520 0.1243 0.8648; 0.8240 0.3651 0.1716; 0.9371 0.3369 0.4351; 0.8162 0.3518 0.6737; 0.9359 0.3375 0.9304; 0.8867 0.6084 0.1295; 0.8649 0.5973 0.3698; 0.8925 0.6051 0.6152; 0.8657 0.5841 0.8580; 0.8443 0.8612 0.1808; 0.9372 0.8347 0.4310; 0.8179 0.8468 0.6706; 0.9364 0.8263 0.9041"}}, "notes_on_the_results": {"doubts": ["In r²SCAN, the polar phase distorted past our own limits for counting it as that phase, or changed its variant. It ended 0.37 Å rms from the pure polar phase, with 2 atoms over 0.7 Å from its sites, and 50% of the way to the tetragonal phase."]}, "run_times": ["one phase's search with PET-MAD, and its r²SCAN+rVV10 relaxations in our DFT code, 20 runs (96 atoms): 146 to 1,160 s each on 8 vCPUs (AMD EPYC, Intel Xeon).", "tighter r²SCAN+rVV10 relaxations of the phases in our DFT code, 12 runs (96 atoms): 71 to 240 s each on 8 vCPUs (AMD EPYC, Intel Xeon).", "r²SCAN+rVV10 single points in our DFT code, with a search for lower electronic states and Bader charges (96 atoms): 1,610 s on 16 vCPUs (Intel Xeon).", "the phases, bands and saddle relaxed again in r²SCAN, in our DFT code, with steps from PET-MAD (96 atoms): 855 s on 8 vCPUs (Intel Xeon).", "tighter r²SCAN relaxations of the phases in our DFT code (96 atoms): 632 s on 8 vCPUs (Intel Xeon).", "r²SCAN single points in our DFT code, with a search for lower electronic states (96 atoms): 174 s on 16 vCPUs (Intel Xeon).", "the phases, bands and saddle relaxed again in PBEsol, in our DFT code, with steps from PET-MAD (96 atoms): 1,867 s on 8 vCPUs (Intel Xeon).", "tighter PBEsol relaxations of the phases in our DFT code (96 atoms): 164 s on 8 vCPUs (Intel Xeon).", "PBEsol single points in our DFT code, with a search for lower electronic states (96 atoms): 295 s on 16 vCPUs (Intel Xeon).", "the phases, bands and saddle relaxed again in LDA, in our DFT code, with steps from PET-MAD (96 atoms): 1,884 s on 8 vCPUs (Intel Xeon).", "tighter LDA relaxations of the phases in our DFT code (96 atoms): 463 s on 8 vCPUs (Intel Xeon).", "LDA single points in our DFT code, with a search for lower electronic states (96 atoms): 263 s on 16 vCPUs (Intel Xeon).", "HSE06 single points in our DFT code, with a search for lower electronic states (96 atoms): 4,843 s on 16 vCPUs (Intel Xeon).", "r²SCAN+rVV10 single points in our DFT code, with a search for lower electronic states (96 atoms): 109 s on 16 vCPUs (AMD EPYC).", "HSE06 single points in our DFT code, with a search for lower electronic states, 2 runs (96 atoms): 78 s each on one H100."]}